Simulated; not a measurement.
{"series": "Guests in TiC, on the C site", "what_changes": "the guest", "about": "These values are gathered from the members' own records, and the series may have further members that aren't given here. A pair of members is compared in the methods that have both. The methods disagree on it if two put it in opposite orders, each by more than any stated margin, and it's otherwise too close to tell if one is within that margin. Signs are counted likewise. A percentage is null where the mean size is within the margin. Agreement between methods doesn't show that they're right.", "quantities": [{"quantity": "the solution energy from the guest's element, with the replaced atom going to its own pure element, in eV", "methods_and_checks": ["Calculated in the DFT code at 0 K, at r²SCAN's structures, which began from a learned potential's search. The other methods are single points. These solution energies haven't been checked against measurements."], "members": [{"member": "Be", "r²SCAN": 3.07, "PBEsol": 2.71, "RPBE": 2.63, "optB86b-vdW": 2.81}, {"member": "Si", "r²SCAN": 3.59, "PBEsol": 3.12, "RPBE": 3.18, "optB86b-vdW": 3.28}, {"member": "Mn", "r²SCAN": 5.48, "PBEsol": 5.15, "RPBE": 4.99, "optB86b-vdW": 5.2}, {"member": "Fe", "r²SCAN": 5.08, "PBEsol": 4.45, "RPBE": 4.44, "optB86b-vdW": 4.57}, {"member": "Co", "r²SCAN": 4.32, "PBEsol": 3.87, "RPBE": 3.8, "optB86b-vdW": 3.97}, {"member": "Ni", "r²SCAN": 3.71, "PBEsol": 3.46, "RPBE": 3.33, "optB86b-vdW": 3.42}, {"member": "Cu", "r²SCAN": 3.47, "PBEsol": 3.27, "RPBE": 3.15, "optB86b-vdW": 3.27}, {"member": "Zn", "r²SCAN": 3.6, "PBEsol": 3.31, "RPBE": 3.3, "optB86b-vdW": 3.36}, {"member": "Ga", "r²SCAN": 3.87, "PBEsol": 3.47, "RPBE": 3.58, "optB86b-vdW": 3.59}, {"member": "Ge", "r²SCAN": 3.76, "PBEsol": 3.36, "RPBE": 3.52, "optB86b-vdW": 3.49}, {"member": "Ru", "r²SCAN": 6.08, "PBEsol": 5.95, "RPBE": 5.62, "optB86b-vdW": 5.98}, {"member": "Rh", "r²SCAN": 5.08, "PBEsol": 5.07, "RPBE": 4.76, "optB86b-vdW": 5.07}, {"member": "Pd", "r²SCAN": 4.47, "PBEsol": 4.51, "RPBE": 4.25, "optB86b-vdW": 4.45}, {"member": "Ag", "r²SCAN": 5.23, "PBEsol": 5.09, "RPBE": 4.96, "optB86b-vdW": 5.09}, {"member": "Cd", "r²SCAN": 5.73, "PBEsol": 5.47, "RPBE": 5.48, "optB86b-vdW": 5.51}, {"member": "In", "r²SCAN": 6.34, "PBEsol": 5.98, "RPBE": 6.08, "optB86b-vdW": 6.09}, {"member": "Sn", "r²SCAN": 6.87, "PBEsol": 6.4, "RPBE": 6.45, "optB86b-vdW": 6.51}, {"member": "Sb", "r²SCAN": 6.7, "PBEsol": 6.29, "RPBE": 6.32, "optB86b-vdW": 6.41}, {"member": "Os", "r²SCAN": 7.12, "PBEsol": 7.01, "RPBE": 6.62, "optB86b-vdW": 6.99}, {"member": "Ir", "r²SCAN": 5.84, "PBEsol": 5.84, "RPBE": 5.45, "optB86b-vdW": 5.8}, {"member": "Pt", "r²SCAN": 4.7, "PBEsol": 4.89, "RPBE": 4.49, "optB86b-vdW": 4.74}, {"member": "Au", "r²SCAN": 4.84, "PBEsol": 4.86, "RPBE": 4.61, "optB86b-vdW": 4.8}, {"member": "Bi", "r²SCAN": 8.35, "PBEsol": 7.9, "RPBE": 7.97, "optB86b-vdW": 8.01}], "agreement": {"margin": 0.05, "PBEsol against r²SCAN": {"on_each_member's_sign": {"agree": 23, "disagree": 0}, "on_each_pair's_order": {"agree": 240, "disagree": 4, "too_close_to_tell": 9}, "mean_difference": -0.255, "mean_absolute_difference_as_percent_of_the_mean_size": 5.4, "mean_absolute_difference_in_changes_between_members_as_percent_of_their_mean_size": 15.0}, "RPBE against r²SCAN": {"on_each_member's_sign": {"agree": 23, "disagree": 0}, "on_each_pair's_order": {"agree": 244, "disagree": 1, "too_close_to_tell": 8}, "mean_difference": -0.362, "mean_absolute_difference_as_percent_of_the_mean_size": 7.1, "mean_absolute_difference_in_changes_between_members_as_percent_of_their_mean_size": 8.2}, "optB86b-vdW against r²SCAN": {"on_each_member's_sign": {"agree": 23, "disagree": 0}, "on_each_pair's_order": {"agree": 246, "disagree": 2, "too_close_to_tell": 5}, "mean_difference": -0.213, "mean_absolute_difference_as_percent_of_the_mean_size": 4.2, "mean_absolute_difference_in_changes_between_members_as_percent_of_their_mean_size": 9.8}}}, {"quantity": "the migration barrier of the guest and a vacancy as a pair, along the easiest direction, in eV", "methods_and_checks": ["Calculated in the DFT code at 0 K, at r²SCAN's structures, which began from a learned potential's search. The other methods are single points. In compounds, activation energies were on average 51% off the measured ones, and 9 of 10 were too high. That misses our mark for the values."], "members": [{"member": "Be", "note": "Its own record lists a doubt.", "r²SCAN": 2.32, "PBEsol": 2.14, "RPBE": 2.03, "optB86b-vdW": 2.07}, {"member": "Si", "r²SCAN": 2.2, "PBEsol": 2.18, "RPBE": 1.91, "optB86b-vdW": 2.25}, {"member": "Mn", "note": "Its own record lists a doubt.", "r²SCAN": 1.88, "PBEsol": 1.39, "RPBE": 1.37, "optB86b-vdW": 1.54}, {"member": "Fe", "note": "Its own record lists a doubt.", "r²SCAN": 2.24, "PBEsol": 1.9, "RPBE": 1.8, "optB86b-vdW": 2.02}, {"member": "Co", "note": "Its own record lists a doubt.", "r²SCAN": 2.41, "PBEsol": 2.27, "RPBE": 2.11, "optB86b-vdW": 2.37}, {"member": "Ni", "r²SCAN": 2.35, "PBEsol": 2.23, "RPBE": 2.06, "optB86b-vdW": 2.23}, {"member": "Cu", "r²SCAN": 2.72, "PBEsol": 2.64, "RPBE": 2.48, "optB86b-vdW": 2.71}, {"member": "Zn", "r²SCAN": 2.86, "PBEsol": 2.81, "RPBE": 2.62, "optB86b-vdW": 2.86}, {"member": "Ga", "r²SCAN": 2.68, "PBEsol": 2.67, "RPBE": 2.43, "optB86b-vdW": 2.71}, {"member": "Ge", "r²SCAN": 2.65, "PBEsol": 2.59, "RPBE": 2.33, "optB86b-vdW": 2.66}, {"member": "Ru", "r²SCAN": 2.64, "PBEsol": 2.49, "RPBE": 2.3, "optB86b-vdW": 2.56}, {"member": "Rh", "r²SCAN": 2.63, "PBEsol": 2.49, "RPBE": 2.35, "optB86b-vdW": 2.57}, {"member": "Pd", "r²SCAN": 2.77, "PBEsol": 2.66, "RPBE": 2.49, "optB86b-vdW": 2.73}, {"member": "Ag", "r²SCAN": 3.12, "PBEsol": 2.98, "RPBE": 2.81, "optB86b-vdW": 3.04}, {"member": "Cd", "r²SCAN": 3.2, "PBEsol": 3.1, "RPBE": 2.92, "optB86b-vdW": 3.15}, {"member": "In", "r²SCAN": 3.12, "PBEsol": 3.06, "RPBE": 2.85, "optB86b-vdW": 3.1}, {"member": "Sn", "r²SCAN": 2.87, "PBEsol": 2.84, "RPBE": 2.6, "optB86b-vdW": 2.88}, {"member": "Sb", "r²SCAN": 3.03, "PBEsol": 2.9, "RPBE": 2.67, "optB86b-vdW": 2.98}, {"member": "Os", "note": "A host atom's hop limits the path, and atoms can take wrong sites well under its top. Cycles with two host atoms on wrong sites weren't tried, so the barrier is an upper bound. Its own record lists a doubt.", "r²SCAN": 2.02, "PBEsol": 1.75, "RPBE": 1.68, "optB86b-vdW": 1.9}, {"member": "Ir", "r²SCAN": 2.63, "PBEsol": 2.43, "RPBE": 2.32, "optB86b-vdW": 2.54}, {"member": "Pt", "r²SCAN": 2.82, "PBEsol": 2.71, "RPBE": 2.54, "optB86b-vdW": 2.76}, {"member": "Au", "r²SCAN": 3.2, "PBEsol": 3.03, "RPBE": 2.87, "optB86b-vdW": 3.12}, {"member": "Bi", "r²SCAN": 3.18, "PBEsol": 3.15, "RPBE": 2.88, "optB86b-vdW": 3.16}], "agreement": {"margin": 0.05, "PBEsol against r²SCAN": {"on_each_member's_sign": {"agree": 23, "disagree": 0}, "on_each_pair's_order": {"agree": 222, "disagree": 0, "too_close_to_tell": 31}, "mean_difference": -0.136, "mean_absolute_difference_as_percent_of_the_mean_size": 5.1, "mean_absolute_difference_in_changes_between_members_as_percent_of_their_mean_size": 25.8}, "RPBE against r²SCAN": {"on_each_member's_sign": {"agree": 23, "disagree": 0}, "on_each_pair's_order": {"agree": 227, "disagree": 0, "too_close_to_tell": 26}, "mean_difference": -0.31, "mean_absolute_difference_as_percent_of_the_mean_size": 11.6, "mean_absolute_difference_in_changes_between_members_as_percent_of_their_mean_size": 13.8}, "optB86b-vdW against r²SCAN": {"on_each_member's_sign": {"agree": 23, "disagree": 0}, "on_each_pair's_order": {"agree": 222, "disagree": 1, "too_close_to_tell": 30}, "mean_difference": -0.0709, "mean_absolute_difference_as_percent_of_the_mean_size": 3.0, "mean_absolute_difference_in_changes_between_members_as_percent_of_their_mean_size": 21.8}}}, {"quantity": "the activation energy at a fixed concentration of vacancies, in eV", "methods_and_checks": ["Calculated in the DFT code at 0 K, at r²SCAN's structures, which began from a learned potential's search. The other methods are single points. In compounds, activation energies were on average 51% off the measured ones, and 9 of 10 were too high. That misses our mark for the values."], "members": [{"member": "Be", "note": "Its own record lists a doubt.", "r²SCAN": 1.97, "PBEsol": 2.01, "RPBE": 1.72, "optB86b-vdW": 2.0}, {"member": "Si", "r²SCAN": 2.11, "PBEsol": 2.09, "RPBE": 1.83, "optB86b-vdW": 2.16}, {"member": "Mn", "note": "Its own record lists a doubt.", "r²SCAN": 1.78, "PBEsol": 1.22, "RPBE": 1.2, "optB86b-vdW": 1.34}, {"member": "Fe", "note": "Its own record lists a doubt.", "r²SCAN": 2.13, "PBEsol": 1.82, "RPBE": 1.68, "optB86b-vdW": 1.89}, {"member": "Co", "note": "Its own record lists a doubt.", "r²SCAN": 2.21, "PBEsol": 2.06, "RPBE": 1.89, "optB86b-vdW": 2.12}, {"member": "Ni", "r²SCAN": 2.15, "PBEsol": 2.08, "RPBE": 1.92, "optB86b-vdW": 2.18}, {"member": "Cu", "r²SCAN": 2.61, "PBEsol": 2.55, "RPBE": 2.38, "optB86b-vdW": 2.62}, {"member": "Zn", "r²SCAN": 2.76, "PBEsol": 2.71, "RPBE": 2.51, "optB86b-vdW": 2.76}, {"member": "Ga", "r²SCAN": 2.61, "PBEsol": 2.59, "RPBE": 2.35, "optB86b-vdW": 2.64}, {"member": "Ge", "r²SCAN": 2.55, "PBEsol": 2.49, "RPBE": 2.24, "optB86b-vdW": 2.57}, {"member": "Ru", "r²SCAN": 1.91, "PBEsol": 1.85, "RPBE": 1.68, "optB86b-vdW": 1.9}, {"member": "Rh", "r²SCAN": 2.16, "PBEsol": 2.03, "RPBE": 1.88, "optB86b-vdW": 2.1}, {"member": "Pd", "r²SCAN": 2.66, "PBEsol": 2.49, "RPBE": 2.35, "optB86b-vdW": 2.58}, {"member": "Ag", "r²SCAN": 3.0, "PBEsol": 2.86, "RPBE": 2.69, "optB86b-vdW": 2.93}, {"member": "Cd", "r²SCAN": 3.07, "PBEsol": 2.97, "RPBE": 2.79, "optB86b-vdW": 3.02}, {"member": "In", "r²SCAN": 3.01, "PBEsol": 2.95, "RPBE": 2.73, "optB86b-vdW": 2.98}, {"member": "Sn", "r²SCAN": 2.78, "PBEsol": 2.74, "RPBE": 2.51, "optB86b-vdW": 2.78}, {"member": "Sb", "r²SCAN": 2.85, "PBEsol": 2.73, "RPBE": 2.5, "optB86b-vdW": 2.8}, {"member": "Os", "note": "A host atom's hop limits the path, and atoms can take wrong sites well under its top. Cycles with two host atoms on wrong sites weren't tried, so the barrier is an upper bound. Its own record lists a doubt.", "r²SCAN": 1.21, "PBEsol": 0.99, "RPBE": 0.98, "optB86b-vdW": 1.13}, {"member": "Ir", "r²SCAN": 2.04, "PBEsol": 1.9, "RPBE": 1.77, "optB86b-vdW": 1.98}, {"member": "Pt", "r²SCAN": 2.59, "PBEsol": 2.4, "RPBE": 2.27, "optB86b-vdW": 2.52}, {"member": "Au", "r²SCAN": 3.09, "PBEsol": 2.92, "RPBE": 2.76, "optB86b-vdW": 3.01}, {"member": "Bi", "r²SCAN": 3.02, "PBEsol": 2.99, "RPBE": 2.72, "optB86b-vdW": 2.99}], "agreement": {"margin": 0.05, "PBEsol against r²SCAN": {"on_each_member's_sign": {"agree": 23, "disagree": 0}, "on_each_pair's_order": {"agree": 219, "disagree": 4, "too_close_to_tell": 30}, "mean_difference": -0.123, "mean_absolute_difference_as_percent_of_the_mean_size": 5.2, "mean_absolute_difference_in_changes_between_members_as_percent_of_their_mean_size": 21.7}, "RPBE against r²SCAN": {"on_each_member's_sign": {"agree": 23, "disagree": 0}, "on_each_pair's_order": {"agree": 224, "disagree": 1, "too_close_to_tell": 28}, "mean_difference": -0.301, "mean_absolute_difference_as_percent_of_the_mean_size": 12.3, "mean_absolute_difference_in_changes_between_members_as_percent_of_their_mean_size": 13.2}, "optB86b-vdW against r²SCAN": {"on_each_member's_sign": {"agree": 23, "disagree": 0}, "on_each_pair's_order": {"agree": 221, "disagree": 3, "too_close_to_tell": 29}, "mean_difference": -0.0552, "mean_absolute_difference_as_percent_of_the_mean_size": 2.9, "mean_absolute_difference_in_changes_between_members_as_percent_of_their_mean_size": 17.1}}}, {"quantity": "the binding energy of the lowest pair of the guest and a vacancy, positive where they attract, in eV", "methods_and_checks": ["Calculated in the DFT code at 0 K, at r²SCAN's structures, which began from a learned potential's search. The other methods are single points. In compounds, activation energies were on average 51% off the measured ones, and 9 of 10 were too high. That misses our mark for the values."], "members": [{"member": "Be", "note": "Its own record lists a doubt.", "r²SCAN": 0.35, "PBEsol": 0.13, "RPBE": 0.31, "optB86b-vdW": 0.07}, {"member": "Si", "r²SCAN": 0.09, "PBEsol": 0.09, "RPBE": 0.09, "optB86b-vdW": 0.1}, {"member": "Mn", "note": "Its own record lists a doubt.", "r²SCAN": 0.1, "PBEsol": 0.17, "RPBE": 0.17, "optB86b-vdW": 0.2}, {"member": "Fe", "note": "Its own record lists a doubt.", "r²SCAN": 0.11, "PBEsol": 0.08, "RPBE": 0.12, "optB86b-vdW": 0.13}, {"member": "Co", "note": "Its own record lists a doubt.", "r²SCAN": 0.21, "PBEsol": 0.21, "RPBE": 0.22, "optB86b-vdW": 0.25}, {"member": "Ni", "r²SCAN": 0.21, "PBEsol": 0.15, "RPBE": 0.14, "optB86b-vdW": 0.05}, {"member": "Cu", "r²SCAN": 0.1, "PBEsol": 0.09, "RPBE": 0.1, "optB86b-vdW": 0.09}, {"member": "Zn", "r²SCAN": 0.1, "PBEsol": 0.1, "RPBE": 0.1, "optB86b-vdW": 0.1}, {"member": "Ga", "r²SCAN": 0.07, "PBEsol": 0.08, "RPBE": 0.08, "optB86b-vdW": 0.08}, {"member": "Ge", "r²SCAN": 0.09, "PBEsol": 0.09, "RPBE": 0.09, "optB86b-vdW": 0.1}, {"member": "Ru", "r²SCAN": 0.74, "PBEsol": 0.64, "RPBE": 0.62, "optB86b-vdW": 0.66}, {"member": "Rh", "r²SCAN": 0.48, "PBEsol": 0.46, "RPBE": 0.47, "optB86b-vdW": 0.47}, {"member": "Pd", "r²SCAN": 0.11, "PBEsol": 0.16, "RPBE": 0.14, "optB86b-vdW": 0.15}, {"member": "Ag", "r²SCAN": 0.12, "PBEsol": 0.12, "RPBE": 0.12, "optB86b-vdW": 0.12}, {"member": "Cd", "r²SCAN": 0.13, "PBEsol": 0.13, "RPBE": 0.13, "optB86b-vdW": 0.13}, {"member": "In", "r²SCAN": 0.11, "PBEsol": 0.12, "RPBE": 0.12, "optB86b-vdW": 0.12}, {"member": "Sn", "r²SCAN": 0.09, "PBEsol": 0.09, "RPBE": 0.09, "optB86b-vdW": 0.09}, {"member": "Sb", "r²SCAN": 0.18, "PBEsol": 0.17, "RPBE": 0.17, "optB86b-vdW": 0.18}, {"member": "Os", "note": "A host atom's hop limits the path, and atoms can take wrong sites well under its top. Cycles with two host atoms on wrong sites weren't tried, so the barrier is an upper bound. Its own record lists a doubt.", "r²SCAN": 0.82, "PBEsol": 0.76, "RPBE": 0.7, "optB86b-vdW": 0.77}, {"member": "Ir", "r²SCAN": 0.58, "PBEsol": 0.53, "RPBE": 0.55, "optB86b-vdW": 0.56}, {"member": "Pt", "r²SCAN": 0.23, "PBEsol": 0.31, "RPBE": 0.27, "optB86b-vdW": 0.24}, {"member": "Au", "r²SCAN": 0.12, "PBEsol": 0.11, "RPBE": 0.11, "optB86b-vdW": 0.11}, {"member": "Bi", "r²SCAN": 0.16, "PBEsol": 0.16, "RPBE": 0.16, "optB86b-vdW": 0.16}], "agreement": {"margin": 0.05, "PBEsol against r²SCAN": {"on_each_member's_sign": {"agree": 23, "disagree": 0}, "on_each_pair's_order": {"agree": 127, "disagree": 2, "too_close_to_tell": 124}, "mean_difference": -0.0152, "mean_absolute_difference_as_percent_of_the_mean_size": 14.9, "mean_absolute_difference_in_changes_between_members_as_percent_of_their_mean_size": 28.1}, "RPBE against r²SCAN": {"on_each_member's_sign": {"agree": 23, "disagree": 0}, "on_each_pair's_order": {"agree": 139, "disagree": 0, "too_close_to_tell": 114}, "mean_difference": -0.01, "mean_absolute_difference_as_percent_of_the_mean_size": 11.1, "mean_absolute_difference_in_changes_between_members_as_percent_of_their_mean_size": 21.2}, "optB86b-vdW against r²SCAN": {"on_each_member's_sign": {"agree": 22, "disagree": 0, "too_close_to_tell": 1}, "on_each_pair's_order": {"agree": 122, "disagree": 15, "too_close_to_tell": 116}, "mean_difference": -0.0161, "mean_absolute_difference_as_percent_of_the_mean_size": 16.4, "mean_absolute_difference_in_changes_between_members_as_percent_of_their_mean_size": 32.1}}}]}